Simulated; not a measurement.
{"formula": "MnCr2VO6", "space_group": "P1", "property": "refractive index and optical absorption", "method": {"name": "r²SCAN+U by independent particles, moved to HSE06's gap, without excitons, local fields, phonons or spin–orbit coupling", "program": "dft", "known_error": "We have no test on magnets, and in our tests on 54 other crystals with direct gaps over 1.2 eV, it missed the refractive index measured below the gap by 3% on average."}, "notes": ["HSE06 can hold up moments and open a false gap in a compound that is really a metal, as many with one d electron or a mixed valence are.", "The onsets share the error of HSE06's gap. In our tests on 44 magnetic insulators of 3d metals, HSE06 missed the measured gap, mostly an edge of absorption, by 0.7 eV on average, and was usually too wide.", "Coordinates of k are in the reciprocal axes of the conventional cell.", "The remaining notes are on the crystal's structure and ground state.", "In our tests on oxides, the gap in r²SCAN with a U missed measured ones by 0.5 eV on average, and was about as often too wide as too narrow.", "r²SCAN+U can choose the wrong magnetic order, or give one to a crystal that really has none."], "caution": "Some of these results are doubtful; see the notes after them.", "values": {"refractive_index_at_long_wavelengths": 2.52, "electronic_permittivity": 6.34, "refractive_index_at_589_nm": 3.13, "refractive_index_at_589_nm_by_polarisation": {"at 43° from c": 2.91, "at 52° from c": 3.21, "at 25° from b": 3.26}, "birefringence_at_long_wavelengths": 0.169, "birefringence_at_589_nm": 0.351, "abbe_number": null, "onset_of_direct_absorption_at_1_per_μm_eV": 1.93, "onset_above_band_gap_eV": 0.2, "onset_of_direct_absorption_at_10_per_μm_eV": 2.07, "direct_absorption_at_589_nm_per_μm": 11, "efficiency_of_an_ideal_solar_cell_0.5_μm_thick_by_direct_absorption_percent": 21.0}, "structure": {"cell": {"a": 5.017, "b": 5.059, "c": 5.446, "alpha": 62.02, "beta": 62.16, "gamma": 60.02}, "sites": [["Mn", "1a", 0, 0, 0], ["Cr", "1a", 0.2889, 0.2879, 0.1253], ["Cr", "1a", 0.7877, 0.7964, 0.6196], ["V", "1a", 0.4956, 0.4832, 0.5288], ["O", "1a", 0.0875, 0.4162, 0.8232], ["O", "1a", 0.1943, 0.8843, 0.3428], ["O", "1a", 0.409, 0.67, 0.8301], ["O", "1a", 0.5571, 0.2015, 0.3492], ["O", "1a", 0.6678, 0.0831, 0.8301], ["O", "1a", 0.8714, 0.5618, 0.3522]], "relaxed_in": "r²SCAN+U (U = 1.7 eV on Mn, 1 eV on Cr and 1 eV on V)", "starting_structure": "a calculated one from the Alexandria database"}, "ground_state": {"method": "r²SCAN+U", "program": "dft", "energy_above_hull_meV_per_atom": 55, "magnetic_order": "ferrimagnetic"}, "notes_on_the_results": {"notes": ["Every transition is moved up by 1.19 eV, which makes the least direct gap 1.93 eV, as in HSE06. The band gap in HSE06 is 1.73 eV, and without phonons nothing is absorbed between the two.", "The transition across r²SCAN+U's least direct gap, at a point near k = (0.35, 0.5, 0.11), is weak: its Kane energy 2|p|²/m is 0.07 eV, as a mean over polarisations. No transition at that point up to 3.0 eV higher has a mean Kane energy of 1 eV.", "The polarisations' onsets lie close together: their spread, from where one reaches 1 per μm to where all do, is 0.06 eV.", "Up to 9 eV, the mean ε₂, smoothed by 0.1 eV, has peaks of 4.7 at 2.4 eV and 6.5 at 7.8 eV.", "Light of 589 nm lies above the direct gap, so the index there is the real part of a complex one, which we haven't tested and which can change fast with the wavelength. The mean index doesn't rise from 656 nm to 486, where it is 3.04 and 2.53, so it has no Abbe number.", "Sunlight (AM1.5G) offers 21.6 mA/cm² above the band gap of 1.73 eV, of which a film 500 nm thick on a mirror, with no reflection at its front, absorbs 16.0 by direct transitions. With only the radiative loss of a perfect absorber with that gap, a film's efficiency would be 21.0%. That is as uncertain as the absorption near the edge.", "The shift exceeds the gap that it corrects, so the strength of the absorption near the edge is uncertain. Where that absorption is strong, the index is uncertain too, even at long wavelengths. In a magnet one shift for all transitions is crude, and those within an ion's own shell, which colour many such crystals, are missing."]}, "run_times": {"this_property": ["HSE06 single point with band energies (10 atoms, 4×4×4 k-mesh, bands at 4 k-points, spin-polarised): 34 s on 16 vCPUs (AMD EPYC).", "r²SCAN+U single point with independent-particle optics (10 atoms, 448 k-points, 92 bands, k·p interpolation between the k-points, spin-polarised): 72 s on 16 vCPUs (AMD EPYC).", "r²SCAN+U single point with independent-particle optics (10 atoms, 448 k-points, 1 k-point for the optics, 33 empty bands, spin-polarised): 92 s on 16 vCPUs (AMD EPYC).", "Together these used 53 vCPU-minutes."]}}